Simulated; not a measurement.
{"formula": "Ag3ZnF6", "space_group": "P2_1/c", "property": "band gap and magnetic moments under pressure", "method": {"name": "r²SCAN, from cells of slightly less and more volume with the shape and atoms relaxed, at 0 K", "program": "dft", "known_error": "In our tests of r²SCAN on nine mostly stiff crystals without moments, the gap's dE/d ln V was on average 1.0 eV from the measured one and its dE/dP 7 meV per GPa, though a soft crystal's error per GPa can be many times that, and those tests say nothing of a magnet's slopes."}, "notes": ["The remaining notes are on the crystal's structure and ground state.", "r²SCAN can choose the wrong magnetic order, or give one to a crystal that really has none."], "caution": "Some of these results are doubtful; see the notes after them.", "structure": {"cell": {"a": 5.454, "b": 5.71, "c": 10.047, "beta": 119.99}, "sites": [["Ag", "2a", 0, 0, 0], ["Ag", "4e", 0.2711, 0.0609, 0.7555], ["Zn", "2d", 0.5, 0, 0.5], ["F", "4e", 0.1838, 0.035, 0.2884], ["F", "4e", 0.2596, 0.6974, 0.0635], ["F", "4e", 0.373, 0.203, 0.0629]], "relaxed_in": "r²SCAN", "starting_structure": "a calculated one from the Alexandria database"}, "values": {"gap_slope_with_pressure_meV_per_GPa": 8.0, "gap_slope_with_log_volume_eV": -0.57, "least_direct_gap_slope_with_log_volume_eV": -0.59, "log_moment_slope_with_log_volume": 0.12, "hydrostatic_bulk_modulus_GPa": 71.1}, "ground_state": {"method": "r²SCAN", "program": "dft", "energy_above_hull_meV_per_atom": 15, "band_gap_eV": 0.41, "magnetic_order": "antiferromagnetic"}, "notes_on_the_results": {"notes": ["With 2% less and more volume (steps of 0.02 in ln V), and the shape and atoms relaxed, in the same magnetic order, the pressure changes by +1.50 and −1.34 GPa, which is a bulk modulus of 71.1 GPa. Each 1% of volume changes a by 0.45%, b by 0.15% and c by 0.60%, and the angles too.", "The r²SCAN gap changes by +12 meV when squeezed and by −11 meV when stretched, so dE/d ln V is −0.57 eV and dE/dP is 8.0 meV per GPa.", "The least direct gap changes by +12 meV when squeezed and by −11 meV when stretched, so its dE/d ln V is −0.59 eV and its dE/dP is 8.4 meV per GPa.", "The integral of the spin density's size, which is 0.10 μB per atom, changes by −0.23% when squeezed and by +0.23% when stretched, so d ln m/d ln V is 0.12.", "A slope of under 1 eV in the volume is within the method's error, so even its sign is unsure.", "The remaining notes are on the crystal's structure and ground state.", "Without a U, the gap in r²SCAN of a compound with moments on an open d shell can be several times too narrow."]}, "run_times": {"this_property": ["r²SCAN relaxation in a fixed cell, 9 runs (40 atoms, 84 k-points, spin-polarised): from 87 s (2 steps) to 2.8 min (6 steps) on 16 vCPUs, summing to 20 min.", "r²SCAN single point with band energies, 3 runs (40 atoms, 84 k-points, spin-polarised): from 62 s (bands at 29 k-points) to 2.2 min (bands at 35 k-points) on 16 vCPUs (AMD EPYC), summing to 4.8 min.", "Together these used 6.6 vCPU-hours."]}}